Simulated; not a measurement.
{"formula": "MgCuAs", "space_group": "P4/nmm", "property": "surface energy and band edges", "of": {"face": "(1 0 0)", "termination": "half a plane of MgCuAs, with MgCuAs at 1.98 Å beneath it as cut"}, "method": {"name": "r²SCAN on a slab, with HSE06 for the band edges that are marked so", "program": "dft", "known_error": "In our tests on ten faces, ionisation energies were on average 0.4 eV off in HSE06 and 0.8 in r²SCAN, and up to 1.1 and 1.7 too low (MgO), and seven faces' affinities 0.3 and 0.4 eV off on average, and up to 0.9 and 1.2; the surface energy is untested."}, "notes": ["The band edges given are the crystal's own.", "The surface stress is rough: in our test on one face of a metal, it went from 0.8 to 1.9 N/m with the mesh and the thickness.", "The cut leaves half of one plane on each side, and a face that ends in a whole plane can have very different values.", "The cut breaks 16.1 Mg–As (2.83 Å) and 8.1 Cu–As (2.54 Å) bonds per nm², besides 16.1 Mg–Cu (2.82 Å) and 8.1 Cu–Cu (2.80 Å) contacts, for the two new faces together.", "The slab is bare and stoichiometric. A learned potential (PET-OMat) chose its cut and starting positions, from which r²SCAN relaxed it, with its middle held. A reconstruction may have been missed.", "The remaining notes are on the crystal's structure and ground state.", "A real form can lie above another if it is made at high pressure or temperature. DFT can also misrank two forms, as r²SCAN puts rutile above anatase, and hcp Co above bcc."], "caution": "Some of these results are doubtful; see the notes after them.", "structure": {"origin_choice": 2, "cell": {"a": 3.961, "c": 6.266}, "sites": [["Mg", "2c", 0.25, 0.25, 0.3209], ["Cu", "2a", 0.75, 0.25, 0], ["As", "2c", 0.25, 0.25, 0.7466]], "relaxed_in": "r²SCAN", "starting_structure": "a calculated one from the Materials Project", "slab": {"atoms": 72, "thickness_A": 23.8, "surface_cell": {"a": 3.96, "b": 12.53, "gamma": 90.0}}}, "values": {"surface_energy_J_per_m2": 1.02, "ionisation_energy_eV": 3.92, "electron_affinity_eV": 3.8, "ionisation_energy_hse06_eV": 4.07, "electron_affinity_hse06_eV": 3.84, "work_function_eV": 3.79, "gap_at_face_eV": 0.0, "tensile_surface_stress_averaged_over_directions_N_per_m": 0.3, "outer_atoms_move_out_from_slab_middle_A": {"Mg": -0.4, "As": 0.11, "Cu": -0.32}}, "ground_state": {"method": "r²SCAN", "program": "dft", "energy_above_hull_meV_per_atom": 22, "magnetic_order": "none"}, "notes_on_the_results": {"notes": ["The face has states of its own at the Fermi level. Moments or a larger reconstruction could open a gap and lower the energy.", "HSE06 was run on a mesh that is coarse for a slab with no gap, so its band edges are less sure.", "Another cut of this face gives 0.93 J/m².", "The remaining notes are on the crystal's structure and ground state.", "Another structure of this formula, in space group Pnma, lies 7 meV per atom below the crystal.", "In r²SCAN, a gap as narrow as this crystal's is often half the real one, or less."]}, "run_times": {"this_property": ["The learned potential PET-OMat, first guess at the structure, which DFT may not use (6 atoms): 7 s on 4 vCPUs (AMD EPYC).", "The learned potential PET-OMat, screening and relaxations of candidate slabs, 3 runs (at most 128 atoms): from 38 s (1 face) to 2.4 min (12 faces) on 16 vCPUs (AMD EPYC), summing to 3.8 min.", "r²SCAN relaxation in a fixed cell (12 atoms, 36 k-points, cell with vacuum, 4 steps): 13 s on 4 vCPUs (AMD EPYC).", "r²SCAN relaxation in a fixed cell, 10 runs (cell with vacuum): from 8 s (18 atoms, 36 k-points, 3 steps) to 1.9 min (72 atoms, 30 k-points, 4 steps) on 16 vCPUs (AMD EPYC), summing to 7.6 min.", "r²SCAN single point, 7 runs: from 7 s (6 atoms, 384 k-points) to 49 s (6 atoms, 2,240 k-points) on 4 vCPUs (AMD EPYC), summing to 2.5 min.", "r²SCAN single point, 9 runs: from 15 s (30 atoms, 18 k-points, cell with vacuum) to 2.8 min (72 atoms, 70 k-points, cell with vacuum) on 16 vCPUs (AMD EPYC), summing to 8.7 min.", "r²SCAN single point with band energies (18 atoms, 64 k-points, bands at 23 k-points, cell with vacuum): 12 s on 16 vCPUs (AMD EPYC).", "r²SCAN single point with band energies, 2 runs (6 atoms, bands at 1 k-point): 6 s (245 k-points) and 6 s (216 k-points) on 4 vCPUs (AMD EPYC).", "HSE06 single point with band energies, 2 runs (6 atoms, 245 k-points, bands at 5 k-points): 17 to 19 s each on 16 vCPUs (AMD EPYC).", "HSE06 single point, 4 runs (cell with vacuum): from 15 s (12 atoms, 25 k-points) to 7.0 min (48 atoms, 12 k-points) on 16 vCPUs (AMD EPYC), summing to 12 min.", "Together these used 8.9 vCPU-hours.", "These runs were for 4 cuts of its faces together."]}}